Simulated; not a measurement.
{"formula": "Rb2LiInH6", "space_group": "Fm-3m", "property": "effective masses", "method": {"name": "r²SCAN without spin–orbit coupling or phonons, as the bare bands' conductivity masses, averaged over each edge's carriers at 300 K", "program": "The DFT code and BoltzTraP2 26.3.1", "known_error": "In our tests against HSE06 with spin–orbit coupling, r²SCAN's mean masses were 8% off for the electrons of 12 semiconductors and 13% off for the holes of nine, which were mostly too light."}, "notes": ["The distance to the next band is the least at one k-point, among the states within 0.1 eV of the edge.", "The remaining notes are on the crystal's structure and ground state.", "The gap in r²SCAN is typically 20 to 30% too narrow, by our tests."], "values": {"electron_mass_mₑ": 0.42, "electron_density_of_states_mass_mₑ": 0.41, "effective_density_of_conduction_states_at_300_K_per_cm3": 6.7e+18, "conduction_bottom_at": "Γ", "distance_to_the_next_conduction_band_eV": 3.56, "hole_mass_mₑ": 0.58, "hole_density_of_states_mass_mₑ": 1.4, "effective_density_of_valence_states_at_300_K_per_cm3": 4.1e+19, "valence_top_at": "X", "distance_to_the_next_valence_band_eV": 1.61}, "structure": {"cell": {"a": 8.329}, "sites": [["Rb", "8c", 0.25, 0.25, 0.25], ["Li", "4a", 0, 0, 0], ["In", "4b", 0.5, 0.5, 0.5], ["H", "24e", 0.2628, 0, 0]], "relaxed_in": "r²SCAN", "starting_structure": "a calculated one from the Alexandria database"}, "ground_state": {"method": "r²SCAN", "program": "dft", "energy_above_hull_meV_per_atom": 35, "magnetic_order": "none"}, "run_times": {"this_property": ["r²SCAN single point with band energies, 4 runs (10 atoms, 4×4×4 k-mesh): from 6 s (bands at 20 k-points) to 13 s (bands at 91 k-points) on 4 vCPUs (Intel Xeon), summing to 35 s.", "r²SCAN single point with band energies, 2 runs (10 atoms, 4×4×4 k-mesh, bands at 320 k-points): 5 s each on 16 vCPUs (Intel Xeon).", "BoltzTraP2, band interpolation and Boltzmann transport (10 atoms, 3 bands, 214 irreducible k-points): 7 s on 4 vCPUs (Intel Xeon).", "Together these used 5.5 vCPU-minutes."]}}